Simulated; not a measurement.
{"formula": "Ca2CeHfAs4", "space_group": "P2/m", "property": "Bader charges", "method": {"name": "r²SCAN, with Bader's analysis of the density", "program": "our DFT code", "known_error": "In our tests on over 100 crystals, our DFT code's and VASP's mean charges of an element differed by 0.01 e in the median, and by about 0.3 e at most, in perchlorates, where our DFT code's match a calculation with all the electrons."}, "notes": ["A Bader charge is not an oxidation state: in a salt it's usually smaller, and in an alloy it also counts how the atoms share the space.", "Our own script averages the atoms' charges, and gives any maximum of the density on a bond between two like atoms of a non-metal or metalloid to those atoms.", "The values leave out spin–orbit coupling.", "The remaining notes are on the crystal's structure and ground state.", "r²SCAN leaves the 4f electron of trivalent Ce at the Fermi level, which can make an insulator a metal. A partly filled 4f shell has several states in r²SCAN, and a calculation can end in one that is up to 0.1 eV per atom above the lowest."], "caution": "The crystal's structure or ground state is in some doubt; see the notes after the results.", "values": {"mean_charges_e": {"Ca": 1.43, "Ce": 1.65, "Hf": 1.9, "As": -1.6}, "mean_basin_volumes_Å3": {"Ca": 14.1, "Ce": 19.8, "Hf": 14.9, "As": 33.6}}, "structure": {"cell": {"a": 7.088, "b": 4.094, "c": 7.191, "beta": 109.01}, "sites": [["Ca", "1a", 0, 0, 0], ["Ca", "1e", 0.5, 0.5, 0], ["Ce", "1f", 0, 0.5, 0.5], ["Hf", "1g", 0.5, 0, 0.5], ["As", "2m", 0.2574, 0, 0.7309], ["As", "2n", 0.2699, 0.5, 0.2747]], "relaxed_in": "r²SCAN", "starting_structure": "a calculated one from the Alexandria database"}, "ground_state": {"method": "r²SCAN", "program": "our DFT code", "energy_above_hull_meV_per_atom": 18, "magnetic_order": "none"}, "notes_on_the_results": {"notes": ["The remaining notes are on the crystal's structure and ground state.", "In r²SCAN, a gap as narrow as this crystal's is often half the real one, or less.", "Its Ce comes out tetravalent, with no moment, which is doubtful in a compound without N, O, F or Cl: in our tests Ce was trivalent in all 30 such compounds that had a gap and a measured structure, though most of their formulas ask for that. So the real crystal, if it exists, may have moments on Ce, and then a narrower gap or none, whatever the method's usual error."]}, "run_times": {"this_property": ["Our DFT code, r²SCAN single point with Bader charges (8 atoms, 210 k-points): 52 s on 4 vCPUs (Intel Xeon)."]}}